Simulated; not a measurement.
{"formula": "YBiSe", "space_group": "P4/nmm", "property": "band gap", "method": {"name": "HSE06, without phonons or spin–orbit coupling, but for the values that name the coupling", "program": "dft", "known_error": "In our tests HSE06 closed several narrow gaps, of up to 0.3 eV, and an optical one of 0.75 eV. A zero can also be false where the real crystal has a lower symmetry."}, "notes": ["The calculation keeps the crystal's symmetry, so it could miss a gap that needs orbitals or charges to order, or atoms to pair."], "values": {"band_gap_eV": 0.0, "band_gap_with_spin_orbit_eV": 0.0}, "structure": {"origin_choice": 2, "cell": {"a": 4.241, "c": 8.897}, "sites": [["Y", "2c", 0.25, 0.25, 0.3039], ["Bi", "2a", 0.75, 0.25, 0], ["Se", "2c", 0.25, 0.25, 0.6264]], "relaxed_in": "r²SCAN+rVV10", "starting_structure": "a calculated one from the Alexandria database"}, "ground_state": {"method": "r²SCAN+rVV10", "program": "dft", "energy_above_hull_meV_per_atom": 48, "band_gap_eV": 0.0, "band_gap_with_spin_orbit_eV": 0.0, "magnetic_order": "none"}, "notes_on_the_results": {"notes": ["The valence and conduction bands overlap, by at least 0.25 eV.", "When HSE06 is made self-consistent with spin–orbit coupling, any gap is still under 0.05 eV."]}, "run_times": {"this_property": ["HSE06 single point with band energies (6 atoms, 147 k-points, bands at 7 k-points): 26 s on 16 vCPUs (AMD EPYC).", "HSE06+SOC single point with band energies (6 atoms, 147 k-points, bands at 3 k-points): 3.7 min on 16 vCPUs (AMD EPYC).", "Together these used 66 vCPU-minutes."]}}